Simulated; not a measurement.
{"formula": "Ag6InF12", "space_group": "R-3", "property": "band gap and magnetic moments under pressure", "method": {"name": "r²SCAN, from cells of slightly less and more volume with the shape and atoms relaxed, at 0 K", "program": "dft", "known_error": "In our tests of r²SCAN on nine mostly stiff crystals without moments, the gap's dE/d ln V was on average 1.0 eV from the measured one and its dE/dP 7 meV per GPa, though a soft crystal's error per GPa can be many times that, and those tests say nothing of a magnet's slopes."}, "notes": ["The remaining notes are on the crystal's structure and ground state.", "r²SCAN can choose the wrong magnetic order, or give one to a crystal that really has none."], "caution": "Some of these results are doubtful; see the notes after them.", "values": {"gap_slope_with_pressure_meV_per_GPa": null, "gap_slope_with_log_volume_eV": null, "least_direct_gap_slope_with_log_volume_eV": -0.76, "log_moment_slope_with_log_volume": 0.16, "hydrostatic_bulk_modulus_GPa": 64.3}, "structure": {"cell": {"a": 10.173, "c": 9.447}, "sites": [["Ag", "18f", 0.0419, 0.2528, 0.6503], ["In", "3a", 0, 0, 0], ["F", "18f", 0.0141, 0.2287, 0.3984], ["F", "18f", 0.0386, 0.188, 0.8814]], "relaxed_in": "r²SCAN", "starting_structure": "a calculated one from the Alexandria database"}, "ground_state": {"method": "r²SCAN", "program": "dft", "energy_above_hull_meV_per_atom": 9, "band_gap_eV": 0.11, "magnetic_order": "ferromagnetic"}, "notes_on_the_results": {"notes": ["With 1% less and more volume (steps of 0.01 in ln V), and the shape and atoms relaxed, in the same magnetic order, the pressure changes by +0.66 and −0.62 GPa, which is a bulk modulus of 64.3 GPa. Each 1% of volume changes a by 0.50% and c by 0.01%.", "The r²SCAN gap changes by 0 meV when squeezed and by −7 meV when stretched. Those make no single slope, as the bottom of the conduction bands moves to another k-point when stretched. The squeezed side alone gives a dE/d ln V of 0.00 eV and the stretched side −0.71, and neither counts as a result.", "The least direct gap changes by +7 meV when squeezed and by −8 meV when stretched, so its dE/d ln V is −0.76 eV and its dE/dP is 11.8 meV per GPa.", "The integral of the spin density's size, which is 0.17 μB per atom, changes by −0.15% when squeezed and by +0.16% when stretched, so d ln m/d ln V is 0.16. The net moment doesn't change.", "A slope of under 1 eV in the volume is within the method's error, so even its sign is unsure.", "The remaining notes are on the crystal's structure and ground state.", "Without a U, the gap in r²SCAN of a compound with moments on an open d shell can be several times too narrow."]}, "run_times": {"this_property": ["r²SCAN relaxation in a fixed cell, 7 runs (19 atoms, 160 k-points, spin-polarised): from 11 s (1 step) to 42 s (4 steps) on 16 vCPUs (AMD EPYC), summing to 3.3 min.", "r²SCAN single point with band energies, 3 runs (19 atoms, 160 k-points, spin-polarised): from 27 s (bands at 92 k-points) to 28 s (bands at 94 k-points) on 16 vCPUs (AMD EPYC), summing to 83 s.", "Together these used 75 vCPU-minutes."]}}